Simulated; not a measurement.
{"formula": "Sn5(BF4)F9", "space_group": "P2_1/c", "property": "point defect", "of": {"defect": "O on F's site", "site": ["F", "4e", 0.3645, 0.6373, 0.6088]}, "method": {"name": "r²SCAN+rVV10 supercell at one k-point, searched from several starting structures in PBEsol, corrected for its size, and set against HSE06's band edges", "program": "VASP 6.6.1, with our DFT code for the band edges and the permittivity, and pydefect 0.10.1 for the correction", "known_error": "Twenty-four acceptors' levels were 0.26 eV from measured ones on average, and mostly too deep; formation energies were 0.5 eV off for Schottky and Frenkel pairs, nearly all in halides, and a like calculation of neutral oxygen vacancies was 0.8 eV off."}, "notes": ["The remaining notes are on the crystal's structure and ground state.", "The gap of a halide in r²SCAN+rVV10 is typically 25 to 35% too narrow, by our tests."], "caution": "Some of these results are doubtful; see the notes after them.", "structure": {"cell": {"a": 13.453, "b": 7.546, "c": 13.801, "beta": 119.36}, "sites": [["Sn", "4e", 0.0517, 0.109, 0.3423], ["Sn", "4e", 0.1251, 0.5961, 0.5054], ["Sn", "4e", 0.2348, 0.084, 0.6811], ["Sn", "4e", 0.2982, 0.6096, 0.8183], ["Sn", "4e", 0.3791, 0.16, 0.9984], ["B", "4e", 0.4237, 0.6989, 0.1328], ["F", "4e", 0.0132, 0.1396, 0.9541], ["F", "4e", 0.078, 0.0908, 0.6834], ["F", "4e", 0.1179, 0.0162, 0.5026], ["F", "4e", 0.1452, 0.6229, 0.8242], ["F", "4e", 0.1934, 0.0307, 0.1639], ["F", "4e", 0.2017, 0.6952, 0.176], ["F", "4e", 0.2266, 0.1545, 0.0014], ["F", "4e", 0.2713, 0.1677, 0.3666], ["F", "4e", 0.3038, 0.5249, 0.3711], ["F", "4e", 0.3645, 0.6373, 0.6088], ["F", "4e", 0.3555, 0.5749, 0.0509], ["F", "4e", 0.445, 0.6388, 0.2362], ["F", "4e", 0.4741, 0.2244, 0.3688]], "relaxed_in": "r²SCAN+rVV10", "starting_structure": "a calculated one from the Materials Project"}, "values": {"host_band_gap_eV": 4.92, "stable_charges": [1, -1], "transition_levels": [{"charges": "+1/-1", "above_valence_band_eV": 1.88, "below_conduction_band_eV": 3.05}], "formation_energy_with_fermi_level_at_valence_band_top_eV": {"+1": -1.1, "0": 1.41, "-1": 2.65}, "formation_energy_with_fermi_level_in_mid_gap_eV": 0.19, "growth_for_these_energies": {"favours_the_defect": "most", "chemical_potentials_from_elements_at_0_K_eV": {"O": -2.71, "F": -3.38}, "in_equilibrium_with": ["solid Sn₃(BF₄)F₅ from the Materials Project", "solid SnF₂ from our own calculations", "solid Sn₃F₈ from the Materials Project", "solid SnB₂O₃F₂ from OQMD"]}}, "ground_state": {"method": "r²SCAN+rVV10", "program": "our DFT code", "energy_above_hull_meV_per_atom": 0, "magnetic_order": "none"}, "notes_on_the_results": {"notes": ["Charges from +1 to −1 were calculated, in a supercell of 152 atoms whose images lie 13.8 Å apart. There, at one mean-value k-point, away from Γ, VASP relaxed twelve defect structures with PBEsol, and then, with r²SCAN+rVV10, the best at each charge that the defect held. A relaxation stops, often at its first step in the second functional, once it is predicted to gain under 4 meV more in the first or 8 meV in the second, and that gain is counted. One that runs out of steps may have up to 50 meV left. The size correction (after Kumagai and Oba) uses a static permittivity of 10.8 to 17.4 by axis. Of three sites it is on the one that is lowest at a charge of −1, by 0.48 and 0.58 eV in PBEsol. Its other charges were started only there, and on another site its levels may differ. Of the 13 sites that F has, only three were calculated.", "Aligned by the mean electrostatic potential, HSE06's valence-band top lies 0.38 eV below r²SCAN+rVV10's, and its conduction-band bottom 0.36 eV above r²SCAN+rVV10's, whose gap is 4.19 eV with the supercell's settings. These values leave out spin–orbit coupling, which narrows the ground state's gap by 0.03 eV. Unless it is said below, a deep level stays put while those edges move, so its depth changes by that edge's shift.", "The level (+1/−1) takes more than one electron at once (negative U), and there the charge 0 lies 0.63 eV higher.", "At a charge of −1, it has 1 B at 1.42 Å and 2 Sn at 2.18 to 2.22 Å, where F had 1 B at 1.42 Å, and lies 0.4 Å off the site. At a charge of +1, it has 1 B at 1.45 Å and 1 Sn at 1.99 Å, where F had 1 B at 1.42 Å, and lies 0.8 Å off the site, and one F atom has moved 2.4 Å off its site.", "F₂ and O₂ are taken as no richer than at 1000 K and 1 bar, and all else is at 0 K. With the Fermi level less than 1.10 eV above the valence-band top, or less than 2.27 eV below the conduction-band bottom, its energy is below zero, so it would form until it had pushed the Fermi level back.", "Only the nearest neighbours are listed, so longer bonds may be left out. HSE06 often makes so wide a gap too narrow, by a few tenths of an eV or, in the widest, by over 2 eV, so levels may lie further from one edge or both than is given, and one just inside the true gap may be missed. The edges' error also passes into the formation energies of charged states, and of those with a shallow or localised carrier.", "The remaining notes are on the crystal's structure and ground state.", "The crystal's relaxation moved far from the starting structure."]}, "run_times": {"this_property": ["Our DFT code, r²SCAN single point, 2 runs (76 atoms): 9 s (9 k-points) and 35 s (45 k-points) on 16 vCPUs (AMD EPYC).", "Our DFT code, r²SCAN single point with band energies, 4 runs (76 atoms): from 26 s (24 k-points, bands at 4 k-points) to 70 s (9 k-points, bands at 52 k-points) on 16 vCPUs (AMD EPYC), summing to 3.1 min.", "Our DFT code, HSE06 single point with band energies (76 atoms, 9 k-points, bands at 3 k-points): 11 min on 32 vCPUs (AMD EPYC).", "Our DFT code, r²SCAN DFPT Γ-point phonons, permittivity and Born charges with their ground state (76 atoms, 9 k-points, further k-points of its own for the field's response): 6.0 min on 16 vCPUs (AMD EPYC).", "pydefect, finite-size charge corrections, 11 runs: 2 to 3 s each on 4 vCPUs, summing to 24 s.", "Its runs, timed or not, include those on the perfect crystal, and any on an element, but not those behind its hull of competing phases."]}}